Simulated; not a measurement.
{"material": "Pnma Co₂Si(100) on Pm-3n W(100)", "family": "joints between two conductors", "design": {"substrate": "W Pm-3n", "film": "Co2Si", "fit": 1}, "method": "One abrupt interface between two stoichiometric slabs in vacuum, at 0 K, with the film strained to the substrate. Indices are on the axes of each space group's standard setting. Each crystal was relaxed beforehand in r²SCAN+rVV10 in VASP. The learned potential PET-MAD ranked its faces and endings, and with D3 chose the arrangement, and but for magnetic metals and some other magnets set the film's thinning and inner displacements and each slab's far face, which DFT holds as they are. r²SCAN+rVV10 in our DFT code (PAW, 480 eV, dipole correction) relaxed up to 6 Å on each side of the interface, and the same atoms of each slab alone, for up to three pairs of endings. The values are those of the pair with the highest work of separation less the cost of its two cuts, which is the potential's less what the bare slabs gain in DFT.", "check_against_measurements": {"summary": "The works were compared with published values for 30 pairs. The 6 pairs of solid elements, whose values rest on estimated surface energies, were 0.27 J/m² off (root mean square), but the 24 of a metal on a carbide, nitride or boride, mostly measured as liquid drops and then raised by 28% (the median by which the solid metals' calculated surface energies exceed their liquids' measured surface tensions), were 1.3 J/m² too high on average, and their differences hardly beat predicting none (1.15 against 1.26 J/m²). The work functions of 41 faces, nearly all of elements, were 0.31 eV off, and 0.11 eV too low on average. Works between other compounds, and the distance, are unchecked. About a fifth of the library was added after this comparison: most of its magnets, ordered alloys and semimetals, every crystal of over 24 atoms, and those with Pr, Nd or a noble gas.", "properties": {"work of separation": {"bar": "missed, with an error in a change of 1.18 J/m², against a bar of 0.45 and 1.44 for predicting no change", "least_change_taken_as_resolved": "1.45 J/m²"}, "contact potential": {"bar": "missed, with an error in a change of 0.41 eV, against a bar of 0.30 and 0.82 for predicting no change", "least_change_taken_as_resolved": "0.45 eV"}}}, "warnings": ["Co₂Si is taken to have no magnetic order, and so has no spin here, whether or not r²SCAN would give it a moment.", "Nothing tests how far the two crystals would react in time, or whether this interface could be grown. Other faces, endings or oxygen contents can give very different values."], "substrate": {"formula": "W", "space_group": "Pm-3n", "lattice_lengths_A": [5.037, 5.037, 5.037], "face": "(100)", "cells_in_the_ending": 1, "outer_planes_before_relaxing": "W₃, W at 1.3 Å, W₃ at 2.5 Å", "bare_work_function_eV": 5.13}, "film": {"formula": "Co2Si", "space_group": "Pnma", "lattice_lengths_A": [4.798, 3.659, 6.982], "face": "(100)", "cells_in_the_ending": 1, "outer_planes_before_relaxing": "Co, Co at 0.4 Å, CoSi at 1.1 Å, CoSi at 1.7 Å", "on_the_relaxed_bare_face": "each element's outermost atom lies at a depth of 0.0 Å for Co and 0.8 Å for Si", "note": "The lattice lengths are the unstrained crystal's, and the bare levels the strained film's.", "bare_work_function_eV": 4.06}, "fit": "2 cells of Co₂Si(100) on 2 of W(100), with [010] along [011], in 50.7 Å² and 100 atoms; the film is strained by +2.0% and −2.7% in the plane and +0.6% along its normal", "values": {"work_of_separation_J_per_m2": 5.8, "shortest_distance_across_A": 2.31, "contact_potential_eV": -1.07}, "standard_errors": {"work_of_separation_J_per_m2": 0.14, "contact_potential_eV": 0.37, "shortest_distance_across_A": 0.01}, "definitions": {"work_of_separation_J_per_m2": "The energy to part the interface into two relaxed slabs, with the film still strained.", "shortest_distance_across_A": "The shortest distance between an atom of the substrate and one of the film.", "contact_potential_eV": "The film's work function less the substrate's, on the bare faces that join.", "standard_errors": "Rough allowances for tied endings, a field in a slab, charge in r²SCAN's bands or a semimetal's gap on the k-mesh. They aren't statistical, and leave out the method's own error."}, "search": ["the learned potential PET-MAD, with D3's dispersion, relaxed 48 placings of 6 pairs of endings, and has a work of separation of 6.04 J/m² for this one", "W ends, before relaxing and in one cell of its face, in W₃, W at 1.3 Å, W₃ at 2.5 Å", "Co₂Si ends, before relaxing and in one cell of its face, in Co, Co at 0.4 Å, CoSi at 1.1 Å, CoSi at 1.7 Å"], "other_endings": ["in the same DFT with W ending in W, W₃ at 1.3 Å, W at 2.5 Å, which ranks 0.01 J/m² behind: contact potential −0.33 eV and work of separation 5.76 J/m², with a bare work function of 4.38 eV for W and Co–W nearest across (its joined cell's furthest atom, of Si, moved 1.24 Å; less sure, for a rearranged joined cell)", "in the same DFT with Co₂Si ending in Co, CoSi at 0.7 Å, CoSi at 1.3 Å, Co at 2.0 Å, which ranks 0.15 J/m² behind: contact potential −0.73 eV and work of separation 5.52 J/m², with a bare work function of 4.40 eV for Co₂Si and Co–W nearest across (its joined cell's furthest atom, of Co, moved 0.69 Å)", "another pair of endings ties with the first, in this ranking or in the potential's alone, so its values could have come first"], "bonding": "shortest distance across 2.31 Å (Co–W, the film's atom first); contacts within 1.17 times their covalent radii and 0.7 Å of both atoms' shortest: Co–W 35.5 per nm² at 2.31–3.04 Å, Si–W 9.9 per nm² at 2.66–3.04 Å", "structure": {"cell_A": [[5.037, 5.037, 0.0], [-5.037, 5.037, 0.0], [0.0, 0.0, 38.4]], "symbols": "W W W W W W W W W W W W W W W W W W W W W W W W W W W W W W W W W W W W W W W W Co Si Si Co Co Co Co Si Si Co Co Co Co Si Si Co Co Co Co Si Si Co Co Co Co Si Si Co Co Co Co Si Si Co Co Co Co Si Si Co Co Co Co Si Si Co Co Co Co Si Si Co Co Co Co Si Si Co Co Co", "substrate_atoms": 40, "positions_from_the_learned_potential_A": [[-0.01, 2.52, 7.34], [-5.04, 5.04, 8.3], [-2.52, 6.29, 8.54], [2.52, 3.79, 8.54], [-0.0, 2.52, 9.72], [2.52, 2.52, 10.99], [-3.78, 5.04, 10.97], [-1.25, 5.04, 10.97], [0.0, 2.52, 12.25], [0.0, 0.0, 13.49], [-2.52, 6.3, 13.49], [2.52, 3.78, 13.49], [0.0, 2.51, 14.78], [-2.52, 7.53, 16.0], [-3.78, 5.03, 16.01], [-1.25, 5.05, 15.99], [0.02, 2.46, 17.37], [-4.99, 5.05, 18.54], [-2.48, 6.3, 18.55], [2.59, 3.8, 18.33], [-0.01, 7.55, 7.34], [0.0, 5.04, 8.3], [2.52, 6.29, 8.54], [-2.52, 3.79, 8.54], [-0.0, 7.55, 9.72], [-2.52, 2.52, 10.99], [1.25, 5.04, 10.97], [3.79, 5.04, 10.97], [0.0, 7.55, 12.25], [0.0, 5.04, 13.49], [2.52, 6.3, 13.49], [-2.52, 3.78, 13.49], [-0.0, 7.56, 14.79], [2.52, 7.54, 15.95], [1.25, 5.02, 15.97], [3.78, 5.04, 16.01], [-0.02, 7.57, 17.39], [0.01, 4.95, 18.54], [2.35, 6.36, 18.39], [-2.44, 3.8, 18.3], [-0.19, 8.9, 31.06], [1.4, 7.31, 30.96], [2.73, 3.45, 30.46], [1.04, 5.14, 30.35], [-0.62, 6.81, 29.83], [3.36, 5.34, 29.44], [1.67, 7.03, 28.73], [-0.01, 8.71, 28.7], [1.28, 4.91, 28.12], [2.93, 3.25, 28.05], [-0.39, 6.58, 27.41], [3.11, 5.6, 27.01], [-0.22, 8.92, 26.4], [1.44, 7.26, 26.26], [2.7, 3.48, 25.77], [1.04, 5.14, 25.64], [-0.68, 6.85, 25.0], [3.39, 5.31, 24.64], [1.65, 7.05, 23.97], [0.0, 8.69, 23.92], [1.24, 4.92, 23.36], [2.91, 3.24, 23.26], [-0.4, 6.5, 22.51], [3.07, 5.67, 22.31], [-0.23, 8.92, 21.73], [1.45, 7.26, 21.42], [2.67, 3.4, 21.01], [1.03, 5.12, 20.79], [-0.5, 7.17, 19.95], [3.41, 5.26, 20.14], [-2.71, 6.38, 31.06], [-1.12, 4.79, 30.96], [0.21, 0.93, 30.46], [-1.47, 2.62, 30.35], [-3.14, 4.29, 29.83], [0.84, 2.82, 29.44], [-0.85, 4.51, 28.73], [-2.53, 6.19, 28.7], [-1.24, 2.39, 28.12], [0.41, 0.73, 28.05], [-2.91, 4.06, 27.41], [0.59, 3.08, 27.01], [-2.73, 6.4, 26.4], [-1.08, 4.74, 26.26], [0.18, 0.96, 25.77], [-1.47, 2.62, 25.64], [-3.19, 4.35, 25.01], [0.87, 2.8, 24.62], [-0.84, 4.52, 24.02], [-2.48, 6.15, 23.83], [-1.24, 2.43, 23.39], [0.42, 0.74, 23.31], [-2.81, 4.04, 22.6], [0.53, 3.12, 22.18], [-2.74, 6.38, 21.54], [-1.19, 4.91, 20.92], [0.13, 1.04, 21.12], [-1.55, 2.69, 20.64], [-3.42, 4.39, 20.35], [0.83, 2.71, 19.78]], "relaxed_positions_A": [[-0.01, 2.52, 7.34], [-5.04, 5.04, 8.3], [-2.52, 6.29, 8.54], [2.52, 3.79, 8.54], [-0.0, 2.52, 9.72], [2.52, 2.52, 10.99], [-3.78, 5.04, 10.97], [-1.25, 5.04, 10.97], [0.0, 2.52, 12.25], [0.0, 0.0, 13.49], [-2.52, 6.3, 13.49], [2.52, 3.78, 13.49], [0.0, 2.51, 14.79], [-2.51, 7.53, 16.01], [-3.77, 5.03, 16.0], [-1.25, 5.04, 16.0], [0.02, 2.48, 17.37], [-5.0, 5.05, 18.52], [-2.48, 6.27, 18.53], [2.58, 3.8, 18.34], [-0.01, 7.55, 7.34], [0.0, 5.04, 8.3], [2.52, 6.29, 8.54], [-2.52, 3.79, 8.54], [-0.0, 7.55, 9.72], [-2.52, 2.52, 10.99], [1.25, 5.04, 10.97], [3.79, 5.04, 10.97], [0.0, 7.55, 12.25], [0.0, 5.04, 13.49], [2.52, 6.3, 13.49], [-2.52, 3.78, 13.49], [-0.0, 7.56, 14.81], [2.52, 7.54, 15.94], [1.25, 5.02, 15.97], [3.79, 5.03, 16.01], [-0.0, 7.57, 17.41], [0.03, 4.98, 18.53], [2.43, 6.34, 18.37], [-2.45, 3.79, 18.34], [-0.2, 8.89, 31.1], [1.39, 7.3, 31.0], [2.72, 3.44, 30.5], [1.04, 5.13, 30.39], [-0.63, 6.8, 29.87], [3.36, 5.33, 29.49], [1.66, 7.02, 28.77], [-0.01, 8.7, 28.75], [1.27, 4.9, 28.16], [2.92, 3.24, 28.1], [-0.4, 6.57, 27.46], [3.1, 5.59, 27.05], [-0.22, 8.91, 26.45], [1.44, 7.25, 26.3], [2.69, 3.47, 25.82], [1.04, 5.13, 25.69], [-0.7, 6.87, 25.04], [3.37, 5.3, 24.66], [1.62, 7.06, 24.0], [-0.02, 8.69, 23.93], [1.22, 4.92, 23.41], [2.88, 3.24, 23.28], [-0.4, 6.47, 22.54], [3.03, 5.67, 22.34], [-0.25, 8.92, 21.75], [1.43, 7.28, 21.41], [2.66, 3.4, 21.02], [1.02, 5.13, 20.79], [-0.52, 7.2, 19.94], [3.4, 5.26, 20.17], [-2.72, 6.37, 31.1], [-1.13, 4.78, 31.0], [0.21, 0.93, 30.5], [-1.48, 2.62, 30.39], [-3.15, 4.28, 29.87], [0.84, 2.81, 29.49], [-0.86, 4.51, 28.77], [-2.53, 6.18, 28.75], [-1.25, 2.38, 28.16], [0.41, 0.72, 28.1], [-2.92, 4.05, 27.46], [0.58, 3.07, 27.05], [-2.74, 6.39, 26.45], [-1.08, 4.74, 26.3], [0.18, 0.95, 25.82], [-1.48, 2.62, 25.69], [-3.22, 4.35, 25.05], [0.86, 2.8, 24.64], [-0.87, 4.52, 24.08], [-2.49, 6.15, 23.86], [-1.26, 2.42, 23.43], [0.4, 0.76, 23.33], [-2.8, 4.03, 22.63], [0.48, 3.14, 22.19], [-2.74, 6.38, 21.56], [-1.22, 4.9, 20.88], [0.11, 1.06, 21.13], [-1.58, 2.68, 20.58], [-3.47, 4.4, 20.38], [0.81, 2.73, 19.77]], "largest_force_eV_per_A": 0.045}, "notes_on_the_results": {"warnings": ["Co₂Si relaxed to a volume 6% under that of the measured structure from which it started."]}, "run_times": ["structure search with the learned potential PET-MAD and D3 (100 atoms): 402 s on 16 vCPUs (AMD EPYC).", "r²SCAN+rVV10 relaxation of a slab in our DFT code, 7 runs (40 to 100 atoms): 43 to 250 s each on 16 vCPUs (AMD EPYC, Intel Xeon).", "r²SCAN+rVV10 single point of a slab in our DFT code, 7 runs (40 to 100 atoms): 44 to 412 s each on 16 vCPUs (AMD EPYC, Intel Xeon)."]}